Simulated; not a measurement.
{"formula": "PrRh2B2C", "space_group": "I4/mmm", "property": "relaxed structure and formation energy", "method": {"name": "r²SCAN", "program": "our DFT code", "known_error": "On compounds of trivalent lanthanides with 4f in the core in our tests, it missed measured volumes by 1.5% and five formation enthalpies by 0.1 eV per atom on average. Its competing phases and elements may have used one too. Put on one zero, their energies agreed within 0.13 meV per atom in nine of ten, but about one magnetic run in fifty ended in another state."}, "notes": ["A learned potential took the relaxation's first steps, and DFT finished it. No distortion of lower symmetry was looked for, except any that an order of spins or orbitals brings, so the crystal may be unstable against one.", "The hull is built from a list of measured and predicted phases of these elements, in the same method. Most of those were relaxed by a learned potential and then loosely by DFT, which in a few left the potential's cell as it was.", "The states at the Fermi level are averaged over about 0.1 eV.", "Our list of phases has no other structure of this formula, so none was compared.", "Pr is calculated as trivalent, with its 4f electrons held in the core, so their moment and levels are left out. Its PAW file is pslibrary's, regenerated with an added f projector that was set by agreement with VASP.", "Holding 4f in the core leaves false steps in formation energy from one lanthanide to the next. The energy above the hull mostly cancels these steps. A frozen 4f shell overstates the lanthanides' contraction. In our r²SCAN tests against measured cells, insulators' volumes were typically 2% too large with Pr or Nd and 1 to 2% too small with Dy to Tm, against 0.5% too large with Y, La or Lu."], "structure": {"cell": {"a": 3.861, "c": 10.287}, "sites": [["Pr", "2a", 0, 0, 0], ["Rh", "4d", 0, 0.5, 0.25], ["B", "4e", 0, 0, 0.3541], ["C", "2b", 0, 0, 0.5]], "relaxed_in": "r²SCAN", "before_relaxation": {"source": "a calculated one from the Materials Project", "space_group": "I4/mmm", "cell": {"a": 3.893, "c": 10.28}, "sites": [["Pr", "2a", 0, 0, 0], ["Rh", "4d", 0, 0.5, 0.25], ["B", "4e", 0, 0, 0.354], ["C", "2b", 0, 0, 0.5]]}}, "values": {"formation_energy_eV_per_atom": -0.647, "energy_above_hull_meV_per_atom": 0, "band_gap_eV": 0.0, "states_at_fermi_level_per_eV_per_atom": 0.31, "unenhanced_sommerfeld_coefficient_mJ_per_K2_per_mol_of_atoms": 0.74, "density_g_per_cm3": 8.24, "volume_Å3_per_atom": 12.78, "magnetic_order_without_4f_moments": "none", "dimensions_of_bonding": 3, "is_polar": false, "nearest_neighbours_Å": {"B–C": 1.5, "Rh–B": 2.21, "Pr–C": 2.73}, "neighbours": {"Pr": "4 C at 2.73 Å, 10 B (8 at 3.12 and 2 at 3.64 Å), 8 Rh at 3.22 Å and 4 Pr at 3.86 Å", "Rh": "4 B at 2.21 Å, 4 Rh at 2.73 Å and 4 Pr at 3.22 Å [RhB₄ tetrahedron, angles 104 to 122°]", "B": "1 C at 1.50 Å and 4 Rh at 2.21 Å", "C": "2 B at 1.50 Å (180° apart) and 4 Pr at 2.73 Å"}, "lowest_mixture_of_other_formulas": [{"formula": "Pr2Rh5B4", "space_group": "Fmmm", "share_of_atoms": 0.733, "formation_energy_eV_per_atom": -0.743, "structure_is_by_analogy": true}, {"formula": "PrB2C2", "space_group": "P4/mbm", "share_of_atoms": 0.167, "formation_energy_eV_per_atom": -0.483, "structure_is_from": "the Materials Project"}, {"formula": "C", "share_of_atoms": 0.1}], "energy_above_that_mixture_meV_per_atom": -21}, "measured": ["Measured: band gap 0 eV (metallic, no gap)."], "notes_on_the_results": {"notes": ["The formation energy is relative to double hcp Pr, fcc Rh, α-rhombohedral B and graphite.", "The relaxed crystal is itself among the listed phases, one from the Materials Project, and the Materials Project or the COD lists a sample in its space group.", "No lower state came from starting with parallel spins."]}, "run_times": {"relaxation_and_ground_state": ["The learned potential PET-OMat, first guess at the structure, which DFT may not use (6 atoms): 7 s on 4 vCPUs (Intel Xeon).", "Our DFT code, r²SCAN single point, 5 runs (6 atoms): from 5 s (400 k-points, light settings) to 9 s (1,125 k-points) on 4 vCPUs (AMD EPYC), summing to 34 s.", "Our DFT code, r²SCAN relaxation (6 atoms, 512 k-points, 5 steps): 9 s on 4 vCPUs (AMD EPYC).", "Our DFT code, r²SCAN relaxation (6 atoms, 1,125 k-points, 5 steps): 6 s on 16 vCPUs (AMD EPYC).", "Our DFT code, r²SCAN single point with band energies (6 atoms, 576 k-points, bands at 284 k-points): 11 s on 4 vCPUs (AMD EPYC).", "Together these used 5.7 vCPU-minutes."]}}